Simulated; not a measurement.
{"formula": "C12H16Br2N4NiO4", "space_group": "P2_1/c", "property": "Bader charges", "method": {"name": "r²SCAN+rVV10, with Bader's analysis of the density", "program": "our DFT code", "known_error": "In our tests on over 100 crystals, our DFT code's and VASP's mean charges of an element differed by 0.01 e in the median, and by about 0.3 e at most, in perchlorates, where our DFT code's match a calculation with all the electrons."}, "notes": ["Sites are numbered by element in the order of the structure's list, and are given only where an element's atoms differ by 0.05 e or more.", "A Bader charge is not an oxidation state: in a salt it's usually smaller, and in an alloy it also counts how the atoms share the space.", "Our own script averages the atoms' charges, and gives any maximum of the density on a bond between two like atoms of a non-metal or metalloid to those atoms.", "The remaining notes are on the crystal's structure and ground state.", "Without a U, the gap in r²SCAN+rVV10 of a compound with moments on an open d shell can be several times too narrow.", "r²SCAN+rVV10 can choose the wrong magnetic order, or give one to a crystal that really has none."], "caution": "The crystal's structure or ground state is in some doubt; see the notes after the results.", "values": {"mean_charges_e": {"N": -1.33, "H": 0.32, "Ni": 1.33, "C": 0.43, "O": -1.22, "Br": -0.73}, "charges_of_unlike_sites_e": {"H1": 0.6, "H2": 0.6, "H3": 0.1, "H4": 0.47, "H5": 0.11, "H6": 0.48, "H7": 0.09, "H8": 0.12, "C1": 0.53, "C2": 1.55, "C3": -0.02, "C4": 0.54, "C5": -0.01, "C6": -0.01}, "mean_basin_volumes_Å3": {"N": 14.5, "H": 4.4, "Ni": 8.9, "C": 9.7, "O": 17.4, "Br": 39.1}}, "structure": {"cell": {"a": 6.303, "b": 10.148, "c": 13.466, "beta": 111.08}, "sites": [["N", "4e", 0.2117, 0.1448, 0.0772], ["N", "4e", 0.2634, 0.6351, 0.9991], ["H", "4e", 0.0011, -0.0052, 0.8001], ["H", "4e", 0.1066, 0.1305, 0.853], ["H", "4e", 0.1374, 0.0401, 0.6364], ["H", "4e", 0.2058, 0.5526, 0.9546], ["H", "4e", 0.2542, 0.7255, 0.2723], ["H", "4e", 0.4317, 0.6396, 0.0458], ["H", "4e", 0.4468, 0.5613, 0.7649], ["H", "4e", 0.488, 0.5409, 0.3793], ["Ni", "2a", 0, 0, 0], ["C", "4e", 0.1073, 0.2404, 0.5789], ["C", "4e", 0.1395, 0.7428, 0.9894], ["C", "4e", 0.2241, 0.1322, 0.6355], ["C", "4e", 0.4356, 0.1344, 0.1281], ["C", "4e", 0.4357, 0.7382, 0.3137], ["C", "4e", 0.4564, 0.144, 0.6907], ["O", "4e", 0.0938, 0.0369, 0.8673], ["O", "4e", 0.2223, 0.6532, 0.5378], ["Br", "4e", 0.1717, 0.1396, 0.3444]], "relaxed_in": "r²SCAN+rVV10", "starting_structure": "a measured one from the Crystallography Open Database"}, "ground_state": {"method": "r²SCAN+rVV10", "program": "our DFT code", "energy_above_hull_meV_per_atom": 144, "magnetic_order": "ferromagnetic", "kind_of_order_is_decided_in_this_method": false}, "notes_on_the_results": {"notes": ["The remaining notes are on the crystal's structure and ground state.", "Its volume ends 6% smaller than in the measured structure from which it began. The calculation leaves out thermal and zero-point expansion.", "The magnetic order is undecided, since the lowest states are too close to rank with confidence."]}, "run_times": {"this_property": ["Our DFT code, r²SCAN+rVV10 single point with Bader charges (78 atoms, 48 k-points, spin-polarised): 1.9 min on 16 vCPUs (AMD EPYC)."]}}